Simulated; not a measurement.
{"formula": "TiTaRh", "space_group": "Cmcm", "property": "optical response and colour of a metal", "method": {"name": "r²SCAN", "program": "dft", "known_error": "In our tests on 21 metals, its reflectance near 633 nm missed the measured one by 4 percentage points in the median, but by 19 to 28 in copper, TiN and AuAl₂, and in an earlier test by 38 in VN."}, "notes": ["The spectrum is that of independent particles, without local fields or spin–orbit coupling. The free electrons' damping isn't calculated, but taken as 0.1 eV. The transitions between bands are smeared by 0.1 eV, and their lifetimes, which would smooth peaks and dips, are left out.", "A reflectance is a flat surface's at normal incidence, and the colour is that of its mirror reflection in daylight. They and ε are means over polarisations. The film is free-standing and has that mean ε, and the sunlight is AM1.5G. The sphere is far smaller than the wavelength, and a value for a range is a mean over photon energy.", "The lowest plasmon is taken as the first energy at which ε₁ rises through zero with an ε₂ under 2, or under 5 if that zero is sharp. The strongest peak of energy loss can lie far higher. Over 8 eV ε₁ often grazes zero, so the plasmon can be many eV wide, and another zero could have counted. Its energy hasn't been tested against measurement."], "structure": {"cell": {"a": 3.273, "b": 13.267, "c": 4.388}, "sites": [["Ti", "4c", 0, 0.0788, 0.25], ["Ta", "4c", 0, 0.7532, 0.25], ["Rh", "4c", 0, 0.4206, 0.25]], "relaxed_in": "r²SCAN", "starting_structure": "a calculated one from the Alexandria database"}, "values": {"unscreened_plasma_energy_of_free_electrons_eV": 4.36, "least_unscreened_plasma_energy_over_polarisations_eV": 3.93, "polarisation_of_plasmon_and_onset": "along a", "lowest_plasmon_eV": 13.22, "interband_onset_eV": null, "reflectance_percent": {"450 nm": 54, "550 nm": 59, "633 nm": 60, "650 nm": 60}, "permittivity_at_633_nm": {"ε1": -0.93, "ε2": 28}, "interband_ε2": {"0.5 eV": 82, "0.75 eV": 62, "1 eV": 46, "1.25 eV": 40, "1.5 eV": 34, "2 eV": 27, "3 eV": 20, "5 eV": 11}, "plasmonic_quality_−ε1/ε2_at_633_nm": 0.03, "colour_CIELAB": {"L*": 81, "a*": -1, "b*": 4, "C*": 4}, "sunlight_absorbed_by_an_opaque_piece_percent": 38, "daylight_through_a_10_nm_film_percent": 17, "width_of_hyperbolic_range_eV": 0.0, "absorption_of_a_small_sphere_in_water_um2_per_um3": {"400 to 700 nm": 11, "700 to 1350 nm": 3.8}, "mean_interband_ε2_from_800_to_2500_nm": 50}, "ground_state": {"method": "r²SCAN", "program": "dft", "energy_above_hull_meV_per_atom": 53, "magnetic_order": "none"}, "notes_on_the_results": {"notes": ["The free electrons' plasma energy is 4.36 eV (5.0 along a, 3.9 along b and 4.1 along c). The plasmon is given for light polarised along a, where the crystal conducts best. That polarisation's ε₁ first rises through zero at 3.21 eV, but with an ε₂ of 17 that is too damped to count as a plasmon. The lowest zero that is sharp, or has little loss, is the plasmon at 13.22 eV.", "For light polarised along a, the ε₂ of the transitions between bands is already over 1 at 0.3 eV, the lowest energy that is looked at, so no onset is given. A clear window, in which it stays under 1 just above the plasmon, is looked for only where the plasmon lies under 5 eV.", "At 633 nm, by axis, ε is −4.0 + 24i along a, 1.6 + 29i along b and −0.36 + 30i along c.", "The absorption of a small sphere of it in water has no strong, clear peak between 0.5 and 5 eV, but rises to 46 μm² per μm³ by 5 eV. The sphere's plasmon needs ε₁ near −3.5 and a small ε₂.", "From 0.92 eV to 2.29 eV, ε₁ is negative for one polarisation and positive for another, and that is the widest of several such stretches. But to count as hyperbolic it has to be larger in size than ε₂ in both, and no such range is 0.05 eV wide. Within that stretch it comes nearest at 1.60 eV, where ε is −9.2 + 31i along a, 7.1 + 30i along b and −1.4 + 40i along c."]}, "run_times": {"this_property": ["r²SCAN single point with independent-particle optics (6 atoms, 640 k-points, 320-point k-mesh for the optics, 104 bands, k·p interpolation between the k-points): 76 s on 4 vCPUs (AMD EPYC)."]}}